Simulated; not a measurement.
{"formula": "Zn2GaSn", "space_group": "I-42d", "property": "Bader charges", "method": {"name": "r²SCAN, with Bader's analysis of the density", "program": "our DFT code", "known_error": "In our tests on over 100 crystals, our DFT code's and VASP's mean charges of an element differed by 0.01 e in the median, and by about 0.3 e at most, in perchlorates, where our DFT code's match a calculation with all the electrons."}, "notes": ["A Bader charge is not an oxidation state: in a salt it's usually smaller, and in an alloy it also counts how the atoms share the space.", "Our own script averages the atoms' charges, and gives any maximum of the density on a bond between two like atoms of a non-metal or metalloid to those atoms.", "Electrons between the atoms, as in an electride, count as an atom's unless the density has a maximum there.", "The values leave out spin–orbit coupling.", "The remaining notes are on the crystal's structure and ground state.", "r²SCAN puts grey tin, the reference for Sn, about 0.1 eV per atom too far below white tin, the metal (against the real difference in Mehl et al., arXiv:2010.07168). So a metal's formation energy can be about 0.1 eV too high for each Sn atom, as our fit to measured intermetallics also finds, with a wide scatter. That changes its energy above the hull only where elemental Sn is a competing phase."], "values": {"mean_charges_e": {"Zn": 0.06, "Ga": -0.06, "Sn": -0.07}, "mean_basin_volumes_Å3": {"Zn": 17.5, "Ga": 19.2, "Sn": 26.8}}, "structure": {"cell": {"a": 4.418, "c": 16.585}, "sites": [["Zn", "8d", 0.1927, 0.25, 0.125], ["Ga", "4a", 0, 0, 0], ["Sn", "4b", 0, 0, 0.5]], "relaxed_in": "r²SCAN", "starting_structure": "a calculated one from the Alexandria database"}, "ground_state": {"method": "r²SCAN", "program": "our DFT code", "energy_above_hull_meV_per_atom": 112, "magnetic_order": "none"}, "run_times": {"this_property": ["Our DFT code, r²SCAN single point with Bader charges (8 atoms, 512 k-points): 66 s on 4 vCPUs (Intel Xeon)."]}}